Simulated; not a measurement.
{"formula": "BiRhGeO6", "space_group": "P-31c", "property": "magnetic moments under pressure", "method": {"name": "r²SCAN, from cells of slightly less and more volume with the shape and atoms relaxed, at 0 K", "program": "dft", "known_error": "In our tests of r²SCAN on three strongly magnetic metals, the net moment's fall with pressure was within 12% of the measured one in two of them, but three times too small in YFe₂, and in 29 crystals whose d ln m/d ln V was 1 or more, another meta-GGA found no magnetic order in half, and typically differed by a factor of two in the rest."}, "notes": ["The values leave out spin–orbit coupling.", "The remaining notes are on the crystal's structure and ground state.", "Without a U, r²SCAN can turn an insulating oxide or halide with moments into a metal.", "The magnetic orders were compared without spin–orbit coupling, which is strong on Rh, and can change which is lowest.", "r²SCAN can give a metal moments that are too large, or that the real one lacks, and can choose the wrong order."], "caution": "The crystal's structure or ground state is in some doubt; see the notes after the results.", "values": {"log_moment_slope_with_log_volume": 2.67, "hydrostatic_bulk_modulus_GPa": 122}, "structure": {"cell": {"a": 5.073, "c": 9.789}, "sites": [["Bi", "2b", 0, 0, 0], ["Rh", "2c", "1/3", "2/3", 0.25], ["Ge", "2d", "2/3", "1/3", 0.25], ["O", "12i", 0.0088, 0.3766, 0.6415]], "relaxed_in": "r²SCAN", "starting_structure": "a calculated one from the Alexandria database"}, "ground_state": {"method": "r²SCAN", "program": "dft", "energy_above_hull_meV_per_atom": 73, "magnetic_order": "antiferromagnetic"}, "notes_on_the_results": {"notes": ["With 2% less and more volume (steps of 0.02 in ln V), and the shape and atoms relaxed, in the same magnetic order, the pressure changes by +2.44 and −2.46 GPa, which is a bulk modulus of 122 GPa. Each 1% of volume changes a by 0.17% and c by 0.66%.", "The integral of the spin density's size, which is 0.19 μB per atom, changes by −6.23% when squeezed and by +4.46% when stretched, so d ln m/d ln V is 2.67.", "The remaining notes are on the crystal's structure and ground state.", "The Rh ions lie on a symmetry axis and, by a rough count from the net moment, may have their d level partly filled. Uniform strains that split it led to no clearly lower state, but no run started from a Jahn–Teller distortion that alternates from ion to ion. So r²SCAN could have missed a gap that needs such a distortion, or an order of the orbitals or charges."]}, "run_times": {"this_property": ["r²SCAN relaxation in a fixed cell, 7 runs (18 atoms, 500 k-points, spin-polarised): from 33 s (2 steps) to 88 s (4 steps) on 16 vCPUs, summing to 5.8 min."]}}